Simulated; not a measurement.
{"formula": "CsHoSiS4", "space_group": "P2_12_12_1", "property": "large polarons", "method": {"name": "r²SCAN+rVV10, by Fröhlich's model and Feynman's solution of it, from the band masses, the Born charges and the vibrations at Γ, with the response to a field in r²SCAN", "program": "our DFT code", "known_error": "In our tests on six simple semiconductors and halides, the electrons' coupling lay within 20% of the value that follows from measurements in five (listed by Devreese, arXiv:cond-mat/0004497) and was half of it in CuCl (whose measured phonon we took from memory), and holes, edges of d or f bands and compounds of Pb, Bi or Po weren't tested; none of those tests used our PAW files with 4f in the core."}, "notes": ["With 4f held in the core, the band edges are those of the other electrons, and the real crystal may have a 4f level between them.", "Masses are in electron masses, at the polar phonons' energy from each band edge, and α is the Fröhlich coupling. The model leaves out short-range forces, which can trap a carrier whatever its α.", "Here k is in the reciprocal vectors of the cell that is given.", "The remaining notes are on the crystal's structure and ground state.", "Ho is calculated as trivalent, with its 4f electrons held in the core, so their moment and levels are left out. Its PAW file is pslibrary's, regenerated with an added f projector that was set by agreement with VASP.", "The gap in r²SCAN+rVV10 is usually too narrow, but the 4f levels that are left out, above all Pr's and Tb's, can really lie inside a wide gap, and make the real one narrower still."], "caution": "Some of these results are doubtful; see the notes after them.", "values": {"electron_frohlich_coupling": 4.29, "electron_polaron_binding_meV": 111, "electron_polaron_mass_m_e": null, "hole_frohlich_coupling": 4.41, "hole_polaron_binding_meV": 115, "hole_polaron_mass_m_e": null, "mean_longitudinal_polar_phonon_meV": 25}, "structure": {"cell": {"a": 6.283, "b": 6.644, "c": 17.547}, "sites": [["Cs", "4a", -0.0002, 0.0101, 0.0311], ["Ho", "4a", 0.2076, 0.5183, 0.7281], ["Si", "4a", 0.2099, 0.0202, 0.3328], ["S", "4a", 0.0564, 0.5154, 0.0952], ["S", "4a", 0.0648, 0.7469, 0.8533], ["S", "4a", 0.1029, 0.246, 0.8443], ["S", "4a", 0.1072, 0.0756, 0.2198]], "relaxed_in": "r²SCAN+rVV10", "starting_structure": "a measured one from the Crystallography Open Database"}, "ground_state": {"method": "r²SCAN+rVV10", "program": "our DFT code", "energy_above_hull_meV_per_atom": 0, "magnetic_order_without_4f_moments": "none"}, "notes_on_the_results": {"notes": ["ε∞ is 4.33 and ε₀ is 8.94, and 1/ε∞ − 1/ε₀, as a mean over directions, is 0.118. The longitudinal polar modes that screen most lie between 11 and 70 meV. One mean stands for them only roughly.", "Electrons, at the zone-boundary point k = (0.5, 0, 0.5): the conductivity mass is 1.6, and α uses ⟨√m⟩² = 2.2, over 2 bands. Summed over the polar modes, α is 4.29, and with a mean phonon of 24 meV the length √(ħ/2mω) is 8.4 Å. The polaron is bound by 111 meV, and its mass is 13. With the band's anisotropy, the coupling is taken to add to the polaron's mass as α = 6.33 would in a round band. The bands' mixing, which is left out, would make the polaron heavier. By direction and band, the masses run from about 0.81 to 88 or more, so one mass stands for them only roughly. The polaron's mass counts as no value, since at so strong a coupling it rises steeply with any error in α, and the carrier may trap itself.", "Holes, at a point near k = (0.33, 0, 0): the conductivity mass is 1.7, and α uses ⟨√m⟩² = 2.3, over 2 bands. Summed over the polar modes, α is 4.41, and with a mean phonon of 24 meV the length √(ħ/2mω) is 8.2 Å. The polaron is bound by 115 meV, and its mass is 13. With the band's anisotropy, the coupling is taken to add to the polaron's mass as α = 6.11 would in a round band. The bands' mixing, which is left out, would make the polaron heavier. By direction and band, the masses run from about 0.85 to 25 or more, so one mass stands for them only roughly. The polaron's mass counts as no value, since at so strong a coupling it rises steeply with any error in α, and the carrier may trap itself.", "The lowest vibration at Γ, at 19 cm⁻¹, is too near zero to tell whether the crystal would distort.", "The remaining notes are on the crystal's structure and ground state.", "An estimate puts this formula's other structure higher. It rests on a stored DFT result in our DFT code's r²SCAN, shifted by a fit to the scale of our DFT code's r²SCAN+rVV10. Only the shift depends on a structure that a learned potential relaxed."]}, "run_times": {"this_property": ["Our DFT code, r²SCAN+rVV10 finite-difference Γ-point phonons with their ground state (28 atoms, 12 k-points): 32 min on 16 vCPUs (AMD EPYC).", "Our DFT code, r²SCAN DFPT permittivity and Born charges with their ground state (28 atoms, 12 k-points, 72-point k-mesh for the field's response in a reduced basis): 4.2 min on 16 vCPUs (AMD EPYC).", "Our DFT code, r²SCAN+rVV10 single point with band energies, 2 runs (28 atoms, 12 k-points): 55 s (bands at 99 k-points) and 85 s (bands at 56 k-points) on 16 vCPUs.", "Our DFT code, r²SCAN+rVV10 single point with band energies (28 atoms, 12 k-points, bands at 1 k-point): 28 s on 4 vCPUs (Intel Xeon).", "Together these used 10 vCPU-hours."]}}